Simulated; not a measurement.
{"formula": "LiAc2CoO6", "space_group": "I4/mmm", "property": "relaxed structure and formation energy", "method": {"name": "r²SCAN+U (U = 2.3 eV on Co)", "program": "dft", "known_error": "On oxides and halides with a U in our tests, it missed measured formation enthalpies by 0.03 eV per atom and volumes by 1% on average."}, "notes": ["A learned potential took the relaxation's first steps, and DFT finished it. No distortion of lower symmetry was looked for, except any that an order of spins or orbitals brings, so the crystal may be unstable against one.", "The values with spin–orbit coupling rest on a further run, with no atom moved and the spins started along c. All the others leave it out.", "The hull is built from a list of measured and predicted phases of these elements, in the same method. Most of those were relaxed by a learned potential and then loosely by DFT, which in a few left the potential's cell as it was.", "The energies of the metals with a U, and of O₂, F₂ and Cl₂, each have a shift that is fitted to measured formation enthalpies.", "A label such as O1 counts that element's sites, in the structure's order.", "The formation energy is relative to bcc Li, Co's fitted energy, fcc Ac and O₂'s fitted energy.", "Our list of phases has no other structure of this formula, so none was compared.", "Actinium has no stable isotope, so this crystal is radioactive.", "Its gap is called direct or indirect in the zone of the magnetic cell, which is twice as large as the crystal's primitive cell and folds its bands.", "In our tests on oxides, the gap in r²SCAN with a U missed measured ones by 0.5 eV on average, and was about as often too wide as too narrow.", "With spin–orbit coupling a gap in r²SCAN+U is usually too narrow, so it needn't be nearer the real one than the gap without.", "r²SCAN+U can choose the wrong magnetic order, or give one to a crystal that really has none.", "With a U, an order of the d orbitals can distort a crystal far more than it really does."], "caution": "Some of these results are doubtful; see the notes after them.", "structure": {"cell": {"a": 5.483, "c": 7.832}, "sites": [["Li", "2a", 0, 0, 0], ["Co", "2b", 0, 0, 0.5], ["Ac", "4d", 0, 0.5, 0.25], ["O", "4e", 0, 0, 0.2611], ["O", "8h", 0.2625, 0.2625, 0]], "relaxed_in": "r²SCAN+U (U = 2.3 eV on Co)", "before_relaxation": {"source": "a calculated one from the Alexandria database", "space_group": "Fm-3m", "cell": {"a": 7.823}, "sites": [["Li", "4a", 0, 0, 0], ["Co", "4b", 0.5, 0.5, 0.5], ["Ac", "8c", 0.25, 0.25, 0.25], ["O", "24e", 0.2615, 0, 0]]}}, "values": {"formation_energy_eV_per_atom": -2.591, "energy_above_hull_meV_per_atom": 0, "band_gap_eV": 0.81, "gap_is_direct": false, "least_direct_gap_eV": 0.95, "density_g_per_cm3": 8.69, "volume_Å3_per_atom": 11.77, "magnetic_order": "antiferromagnetic", "kind_of_order_is_decided_in_this_method": true, "net_moment_μB_per_formula_unit": 0.0, "formation_energy_with_spin_orbit_eV_per_atom": -2.587, "band_gap_with_spin_orbit_eV": 0.71, "dimensions_of_bonding": 3, "is_polar": false, "nearest_neighbours_Å": {"Co–O": 1.84, "Li–O": 2.04, "Ac–O": 2.74}, "neighbours": {"Li": "6 O (4 at 2.04 and 2 at 2.05 Å) [LiO₆ octahedron]", "Co": "6 O (4 at 1.84 and 2 at 1.87 Å) [CoO₆ octahedron]", "Ac": "12 O (4 at 2.74 and 8 at 2.76 Å) [AcO₁₂ cuboctahedron]", "O1": "1 Co at 1.87 Å, 1 Li at 2.05 Å and 4 Ac at 2.74 Å", "O2": "1 Co at 1.84 Å, 1 Li at 2.04 Å and 4 Ac at 2.76 Å"}, "shortest_distances_of_other_pairs_Å": {"Li–Ac": 3.37, "Co–Ac": 3.37, "Li–Co": 3.88, "Ac–Ac": 3.88}, "lowest_mixture_of_other_formulas": [{"formula": "Ac2O2(O2)", "space_group": "C2/m", "share_of_atoms": 0.6, "formation_energy_eV_per_atom": -3.186, "structure_is_by_analogy": true}, {"formula": "LiCoO2", "space_group": "R-3m", "share_of_atoms": 0.4, "formation_energy_eV_per_atom": -1.699, "structure_is_from": "the Materials Project"}], "energy_above_that_mixture_meV_per_atom": 0}, "notes_on_the_results": {"notes": ["The crystal's structure is within 0.1 Å of space group Fm-3m.", "The crystal's relaxation began in space group Fm-3m with 10 atoms in the primitive cell, and didn't keep that symmetry.", "Through its 6 O, Li shares faces with 8 Ac, and corners with 6 Co. Through its 6 O, Co shares faces with 8 Ac, and corners with 6 Li. Through its 12 O, Ac shares faces with 4 Li, 4 Co and 6 Ac, and corners with 12 Ac.", "Occupations of the d shells' natural orbitals, out of 1 for each spin, with U = 2.3 eV on Co: Co, majority 1.00 × 3, 0.68 × 2 and minority 0.99, 0.54, 0.51, 0.28, 0.27.", "The electrons with a U may settle in several states, and this is the lowest that a search found in this cell. The orbitals with a U have less symmetry than the starting structure, and the atoms were free to follow."]}, "run_times": {"relaxation_and_ground_state": ["The learned potential PET-OMat, first guess at the structure, which DFT may not use (10 atoms): 10 s on 4 vCPUs (Intel Xeon).", "r²SCAN+U single point, 14 runs: from 10 s (10 atoms, 5×5×5 k-mesh, spin-polarised) to 67 s (10 atoms, 400 k-points, spin-polarised) on 4 vCPUs, summing to 5.3 min.", "r²SCAN+U single point, 4 runs (20 atoms, 64 k-points, spin-polarised, light settings): 12 to 31 s each on 16 vCPUs, summing to 85 s.", "r²SCAN+U search for the lowest filling of the orbitals, 3 runs (spin-polarised, light settings): from 27 s to 3.8 min (both of those: 10 atoms, 3×3×3 k-mesh) on 4 vCPUs, summing to 4.8 min.", "r²SCAN+U relaxation (10 atoms, 6×6×6 k-mesh, spin-polarised, 7 steps): 96 s on 4 vCPUs (AMD EPYC).", "r²SCAN+U relaxation, 4 runs (spin-polarised): from 14 s (10 atoms, 400 k-points, 2 steps) to 13 min (20 atoms, 200 k-points, 12 steps) on 16 vCPUs, summing to 14 min.", "r²SCAN+U single point with band energies, 3 runs (20 atoms, spin-polarised): from 34 s (200 k-points, bands at 35 k-points) to 82 s (200 k-points, bands at 161 k-points) on 16 vCPUs, summing to 2.5 min.", "r²SCAN+U+SOC single point with band energies, 2 runs (20 atoms, 64 k-points): 5.9 min (bands at 13 k-points) and 20 min (with a search for the band edges over many further k-points) on 16 vCPUs (Intel Xeon).", "Together these used 13 vCPU-hours."]}}